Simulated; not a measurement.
{"material": "amorphous SiO₂/largely crystalline HfO₂ with an oxide layer of 50% Li and 50% Sc", "family": "dipole layers between amorphous silica and largely crystalline hafnia", "design": {"dopant": "Sc", "codopant": "Li", "share": 50}, "added_cations_1e14_per_cm2": {"Li": 3.63, "Sc": 3.63}, "method": "Learned potentials made this structure. NEP89 quenched the two films, and PET-MAD relaxed them, and then, with every mass set to 25 u, melted the middle of the stack at 5000 K, held it at 3200 K for 4.5 ps, cooled it to 1400 K in 9 ps and then to 100 K, and relaxed it. r²SCAN at 500 eV (PAW, Γ point, dipole correction) then relaxed it for up to 12 steps, towards 0.12 eV/Å. Atoms tagged 0 stayed where the potentials put them, and those tagged 2 moved as one body. The undoped stacks' and crystalline oxides' values were calculated beforehand in the DFT code, with the same PAW files. A threshold shift is the vacuum step of a blank, which is the same stack with a layer of HfO₂, less this stack's.", "check_against_measurements": "This method missed its check: for six elements, differences between mean shifts were 0.32 V off, where 0.25 was allowed and predicting no change gives 0.44. That supports a large change's direction, and not its size. The other quantities are unchecked. No measured shift was compared for Li. Measured with Sc alone, in other stacks: −0.05 V for a whole film of its oxide, with fixed charge taken out (Adachi et al., ECS Transactions 11(4), 157, 2007).", "limits": "There is no silicon channel, gate metal or fixed charge, and the layer was put at the interface by hand. The potentials have no explicit long-range electrostatics. PET-MAD's energies favour large dipoles more than r²SCAN's do, so it probably exaggerates differences between layers. The slab's free faces can set its gap. The melt's height is fixed by an assumed volume for each oxide, which the added thickness mostly repeats.", "note": "This is one small glass. Its step scatters from glass to glass by 0.6 to 1.2 V, depending on the layer, so only the mean of many is a prediction. A state's shares are as the DFT code divides it among the atoms, and another division would give other shares.", "zero_of_the_shifts": "The blank only adds HfO₂ to HfO₂, which should shift nothing, yet its vacuum step lies 0.26 ± 0.05 V from that of the stack with no layer, for an unknown cause. So the zero of these shifts is unsure by about that much, and those from the blank were mostly more negative than the measured ones.", "threshold_shift_of_all_cells_V": {"mean": -0.654, "standard_error": 0.082, "cells": 128, "mean_from_the_stack_with_no_layer": -0.389}, "r2SCAN": {"vacuum_step_hafnia_less_silica_eV": -1.103, "slab_gap_eV": 4.183, "highest_filled_state_shares": {"Si": 0.01, "O": 0.9, "Hf": 0.02, "Li": 0.02, "Sc": 0.05}, "lowest_empty_state_shares": {"Si": 0.0, "O": 0.4, "Hf": 0.6, "Li": 0.0, "Sc": 0.0}, "threshold_shift_V": -0.81, "largest_force_left_eV_per_angstrom": 0.057, "dopants": {"Li": {"effective_coordination_number": 3.74, "oxygen_bond_angstrom": 1.953, "share_of_its_oxygens_on_Si": 0.5, "share_of_its_oxygens_on_Hf": 0.71}, "Sc": {"effective_coordination_number": 4.61, "oxygen_bond_angstrom": 2.08, "share_of_its_oxygens_on_Si": 0.47, "share_of_its_oxygens_on_Hf": 0.58}}, "Si_O_Si_bridges": 41, "oxygens_on_one_Si": 14, "O_O_bonds": 0}, "structure_from_the_learned_potentials": {"cell_angstrom": [10.5, 10.5, 28.0], "elements": "Si Si O O O O Si Si O Si Si Si O O Si O O O O O Si Si Si O Si Si O O Si Si O Si O O O O O Si Si O O O O O O O O O O O Si O Si O O O Si O O O Si O O O O O O O O Si Si O O O O O O O O Hf Hf O Hf Hf O O Hf O O Hf Hf O O O Hf O O O O O O O Hf O O Hf Hf Hf Hf O O Hf Hf O O O Hf Hf O O O O O O Hf O O Hf Hf O O O O Hf O O Hf O O O Hf O Hf O Li Sc Sc O O Sc O O O Li O O Li O Li Sc", "tags": "0101000101110111110101010110000011101111000110111011010110100001100110101222221122222221122112121212111111122221122122211121221212122111112211111111111111111111", "positions_angstrom": [[0.085, 1.847, 6.374], [1.088, 8.161, 9.459], [5.733, 1.923, 9.036], [1.368, 3.203, 11.6], [9.48, 2.924, 5.742], [9.494, 8.159, 6.314], [8.336, 3.964, 6.369], [3.453, 9.433, 13.786], [6.788, 7.422, 6.084], [2.851, 3.884, 11.333], [6.824, 1.253, 9.981], [8.123, 7.405, 15.273], [6.843, 3.628, 5.795], [7.458, 5.313, 12.924], [5.378, 9.135, 11.083], [9.945, 4.968, 12.327], [2.641, 5.466, 11.153], [0.494, 0.398, 16.268], [8.656, 5.58, 6.265], [6.121, 10.281, 10.211], [0.212, 9.227, 6.665], [10.292, 3.513, 11.627], [4.4, 2.756, 8.641], [7.178, 2.07, 13.937], [8.275, 7.118, 6.746], [8.898, 7.343, 9.73], [0.48, 9.504, 18.55], [4.267, 8.167, 5.302], [3.259, 9.254, 6.053], [3.869, 7.798, 8.421], [1.657, 8.867, 5.941], [5.261, 3.991, 6.056], [2.826, 7.787, 17.01], [8.258, 6.189, 10.656], [1.615, 8.56, 10.907], [4.216, 2.88, 5.431], [4.218, 9.496, 12.244], [8.197, 8.897, 12.0], [6.006, 5.941, 13.51], [3.613, 3.245, 9.989], [1.594, 2.156, 5.825], [10.28, 0.24, 6.178], [2.362, 7.375, 8.849], [4.584, 8.12, 9.978], [2.609, 8.029, 13.638], [8.092, 7.309, 8.366], [8.316, 1.474, 9.355], [3.704, 3.541, 12.68], [6.912, 1.89, 11.479], [3.715, 9.208, 7.623], [8.022, 1.533, 12.668], [8.763, 8.796, 10.475], [5.203, 6.975, 5.981], [1.834, 2.507, 15.094], [8.313, 3.641, 7.95], [6.611, 8.505, 11.931], [1.852, 0.963, 15.475], [0.012, 2.103, 7.975], [10.443, 7.002, 9.528], [4.516, 6.73, 7.421], [3.172, 1.799, 6.102], [5.078, 5.465, 5.356], [3.427, 1.845, 7.713], [9.398, 2.356, 12.352], [9.814, 3.601, 10.083], [3.462, 0.288, 5.545], [4.916, 3.97, 7.668], [5.367, 7.702, 17.085], [8.348, 10.407, 12.581], [9.313, 2.744, 8.843], [8.723, 6.022, 12.191], [0.502, 9.185, 8.283], [5.516, 0.665, 17.028], [4.427, 4.204, 20.885], [1.951, 2.449, 22.643], [4.76, 5.954, 22.696], [10.01, 2.446, 22.697], [1.951, 5.951, 22.643], [8.811, 8.858, 15.142], [6.868, 4.178, 18.631], [3.317, 9.451, 21.17], [7.2, 9.452, 22.641], [5.905, 7.7, 22.271], [0.653, 4.196, 22.272], [4.427, 0.702, 20.886], [1.9, 7.701, 20.684], [0.652, 7.697, 22.271], [2.999, 5.971, 19.017], [3.064, 9.511, 18.969], [0.656, 0.697, 22.272], [8.568, 9.45, 21.169], [2.957, 4.158, 17.061], [5.427, 4.247, 17.162], [9.68, 0.698, 20.885], [6.99, 0.703, 18.556], [7.15, 7.697, 20.684], [6.658, 7.109, 14.564], [1.951, 9.449, 22.643], [0.223, 7.541, 16.832], [7.201, 5.952, 22.644], [4.48, 2.45, 15.334], [5.776, 5.978, 18.911], [4.278, 5.918, 17.445], [8.946, 5.991, 15.204], [3.028, 2.374, 18.998], [4.342, 9.463, 17.296], [1.578, 4.136, 18.54], [3.316, 5.953, 21.17], [5.902, 0.7, 22.272], [4.759, 9.45, 22.696], [7.198, 2.449, 22.641], [1.652, 0.673, 18.587], [1.542, 7.706, 18.555], [10.01, 5.948, 22.694], [1.9, 4.2, 20.686], [8.071, 4.238, 17.0], [8.566, 2.447, 21.171], [8.567, 5.948, 21.169], [4.757, 2.453, 22.698], [0.507, 5.959, 18.844], [0.522, 2.297, 18.521], [8.903, 7.577, 12.757], [9.677, 4.196, 20.886], [8.286, 2.481, 19.011], [3.317, 2.452, 21.169], [7.15, 0.699, 20.685], [2.881, 0.696, 16.84], [5.902, 4.201, 22.273], [4.37, 2.476, 17.332], [7.147, 4.202, 20.687], [8.312, 5.94, 19.031], [1.9, 0.702, 20.685], [9.678, 7.699, 20.882], [6.824, 7.715, 18.627], [3.844, 6.036, 15.421], [9.352, 2.927, 15.199], [9.506, 9.489, 16.994], [5.767, 9.468, 18.814], [4.428, 7.702, 20.883], [10.01, 9.448, 22.696], [3.41, 4.053, 14.66], [5.798, 2.405, 18.816], [9.524, 5.87, 17.374], [8.325, 9.352, 18.881], [0.488, 3.817, 15.078], [9.448, 2.528, 17.139], [3.06, 7.255, 11.678], [4.865, 6.575, 12.619], [2.372, 0.09, 14.188], [7.859, 3.993, 14.903], [4.481, 9.394, 15.04], [8.018, 7.504, 16.964], [5.64, 4.561, 14.282], [5.856, 1.115, 15.145], [8.38, 0.681, 17.05], [1.665, 5.15, 14.482], [5.569, 2.962, 13.052], [0.202, 4.288, 17.029], [4.996, 7.612, 15.205], [1.965, 6.876, 15.208]]}, "structure_after_r2SCAN": {"cell_angstrom": [10.5, 10.5, 28.0], "elements": "Si Si O O O O Si Si O Si Si Si O O Si O O O O O Si Si Si O Si Si O O Si Si O Si O O O O O Si Si O O O O O O O O O O O Si O Si O O O Si O O O Si O O O O O O O O Si Si O O O O O O O O Hf Hf O Hf Hf O O Hf O O Hf Hf O O O Hf O O O O O O O Hf O O Hf Hf Hf Hf O O Hf Hf O O O Hf Hf O O O O O O Hf O O Hf Hf O O O O Hf O O Hf O O O Hf O Hf O Li Sc Sc O O Sc O O O Li O O Li O Li Sc", "tags": "0101000101110111110101010110000011101111000110111011010110100001100110101222221122222221122112121212111111122221122122211121221212122111112211111111111111111111", "positions_angstrom": [[0.085, 1.847, 6.374], [1.081, 8.148, 9.447], [5.733, 1.923, 9.036], [1.393, 3.084, 11.573], [9.48, 2.924, 5.742], [9.494, 8.159, 6.314], [8.336, 3.964, 6.369], [3.552, 9.332, 13.663], [6.788, 7.422, 6.084], [2.849, 3.813, 11.305], [6.835, 1.205, 9.932], [8.243, 7.218, 15.095], [6.843, 3.628, 5.795], [7.499, 5.142, 12.778], [5.445, 9.08, 10.999], [10.004, 4.865, 12.307], [2.603, 5.39, 11.132], [0.604, 0.249, 16.099], [8.656, 5.58, 6.265], [6.174, 10.204, 10.09], [0.212, 9.227, 6.665], [10.328, 3.42, 11.59], [4.4, 2.756, 8.641], [7.244, 1.915, 13.896], [8.275, 7.118, 6.746], [8.951, 7.266, 9.69], [0.637, 9.312, 18.357], [4.267, 8.167, 5.302], [3.259, 9.254, 6.053], [3.869, 7.798, 8.421], [1.657, 8.867, 5.941], [5.261, 3.991, 6.056], [2.974, 7.65, 16.84], [8.336, 6.08, 10.582], [1.601, 8.5, 10.911], [4.216, 2.88, 5.431], [4.296, 9.458, 12.145], [8.252, 8.792, 11.959], [6.061, 5.769, 13.383], [3.595, 3.231, 9.953], [1.594, 2.156, 5.825], [10.28, 0.24, 6.178], [2.362, 7.375, 8.849], [4.623, 8.062, 9.935], [2.726, 7.921, 13.533], [8.092, 7.309, 8.366], [8.326, 1.466, 9.327], [3.755, 3.425, 12.589], [6.916, 1.751, 11.465], [3.715, 9.208, 7.623], [8.072, 1.403, 12.616], [8.852, 8.707, 10.456], [5.203, 6.975, 5.981], [1.938, 2.374, 14.988], [8.313, 3.641, 7.95], [6.664, 8.439, 11.848], [1.964, 0.827, 15.335], [0.012, 2.103, 7.975], [10.486, 6.94, 9.434], [4.516, 6.73, 7.421], [3.172, 1.799, 6.102], [5.078, 5.465, 5.356], [3.427, 1.845, 7.713], [9.419, 2.245, 12.252], [9.847, 3.598, 10.061], [3.462, 0.288, 5.545], [4.916, 3.97, 7.668], [5.515, 7.522, 16.913], [8.42, 10.29, 12.55], [9.313, 2.744, 8.843], [8.772, 5.892, 12.117], [0.502, 9.185, 8.283], [5.663, 0.48, 16.859], [4.6, 4.002, 20.691], [2.124, 2.247, 22.448], [4.933, 5.752, 22.502], [10.183, 2.244, 22.503], [2.124, 5.749, 22.449], [8.911, 8.685, 14.998], [7.038, 3.978, 18.445], [3.49, 9.249, 20.975], [7.373, 9.25, 22.447], [6.078, 7.498, 22.077], [0.826, 3.994, 22.078], [4.6, 0.5, 20.691], [2.073, 7.499, 20.49], [0.826, 7.495, 22.077], [3.161, 5.785, 18.822], [3.22, 9.332, 18.799], [0.829, 0.495, 22.078], [8.741, 9.248, 20.975], [3.121, 3.98, 16.879], [5.592, 4.051, 16.978], [9.853, 0.496, 20.69], [7.144, 0.515, 18.369], [7.323, 7.495, 20.49], [6.755, 6.924, 14.433], [2.124, 9.247, 22.448], [0.388, 7.346, 16.626], [7.374, 5.75, 22.45], [4.587, 2.255, 15.157], [5.944, 5.783, 18.732], [4.459, 5.726, 17.277], [9.067, 5.808, 15.011], [3.193, 2.181, 18.811], [4.493, 9.277, 17.142], [1.733, 3.946, 18.348], [3.489, 5.751, 20.976], [6.076, 0.498, 22.078], [4.932, 9.248, 22.502], [7.371, 2.247, 22.447], [1.8, 0.484, 18.421], [1.695, 7.525, 18.374], [10.184, 5.746, 22.5], [2.073, 3.998, 20.492], [8.234, 4.04, 16.817], [8.74, 2.245, 20.976], [8.74, 5.746, 20.975], [4.93, 2.251, 22.503], [0.667, 5.772, 18.646], [0.685, 2.11, 18.34], [8.912, 7.44, 12.702], [9.85, 3.994, 20.691], [8.456, 2.286, 18.818], [3.49, 2.25, 20.975], [7.323, 0.497, 20.491], [3.004, 0.518, 16.67], [6.075, 3.999, 22.079], [4.531, 2.28, 17.156], [7.32, 4.0, 20.492], [8.486, 5.733, 18.844], [2.073, 0.5, 20.49], [9.851, 7.497, 20.688], [6.98, 7.524, 18.441], [3.969, 5.894, 15.275], [9.479, 2.766, 14.998], [9.646, 9.32, 16.818], [5.928, 9.28, 18.644], [4.602, 7.5, 20.689], [10.183, 9.246, 22.502], [3.509, 3.912, 14.569], [5.962, 2.212, 18.638], [9.684, 5.676, 17.179], [8.489, 9.15, 18.684], [0.6, 3.683, 14.882], [9.622, 2.328, 16.929], [3.099, 7.172, 11.59], [4.937, 6.449, 12.502], [2.461, -0.028, 14.036], [7.961, 3.825, 14.755], [4.601, 9.276, 14.896], [8.161, 7.273, 16.786], [5.71, 4.391, 14.15], [5.922, 0.887, 14.975], [8.524, 0.496, 16.866], [1.782, 5.02, 14.341], [5.597, 2.763, 12.988], [0.36, 4.094, 16.842], [5.098, 7.475, 15.034], [2.084, 6.739, 15.086]]}, "run_times": ["melt and quench of 2 cells with the learned potential PET-MAD, 64 runs (160 atoms): 2,253 to 5,041 s each on 4 vCPUs (AMD EPYC, Intel Xeon).", "r²SCAN relaxation, 128 runs (160 atoms): 98 to 742 s each on 16 vCPUs (AMD EPYC, Intel Xeon).", "HSE06 single point, 4 runs (160 atoms): 437 to 565 s each on 16 vCPUs (AMD EPYC)."]}